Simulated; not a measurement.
{"material": "amorphous SiO₂/largely crystalline HfO₂ with an oxide layer of 75% Y and 25% B", "family": "dipole layers between amorphous silica and largely crystalline hafnia", "design": {"dopant": "Y", "codopant": "B", "share": 25}, "added_cations_1e14_per_cm2": {"B": 1.81, "Y": 5.44}, "method": "Learned potentials made this structure. NEP89 quenched the two films, and PET-MAD relaxed them, and then, with every mass set to 25 u, melted the middle of the stack at 5000 K, held it at 3200 K for 4.5 ps, cooled it to 1400 K in 9 ps and then to 100 K, and relaxed it. r²SCAN at 500 eV (PAW, Γ point, dipole correction) then relaxed it for up to 12 steps, towards 0.12 eV/Å. Atoms tagged 0 stayed where the potentials put them, and those tagged 2 moved as one body. The undoped stacks' and crystalline oxides' values were calculated beforehand in the DFT code, with the same PAW files. A threshold shift is the vacuum step of a blank, which is the same stack with a layer of HfO₂, less this stack's.", "check_against_measurements": "This method missed its check: for six elements, differences between mean shifts were 0.32 V off, where 0.25 was allowed and predicting no change gives 0.44. That supports a large change's direction, and not its size. The other quantities are unchecked. No measured shift was compared for B. Measured with Y alone, in other stacks: −0.14 V for 0.1 nm of its oxide, and −0.22 V for 0.7 nm (Zheng et al., IEEE Transactions on Electron Devices, 2022).", "limits": "There is no silicon channel, gate metal or fixed charge, and the layer was put at the interface by hand. The potentials have no explicit long-range electrostatics. PET-MAD's energies favour large dipoles more than r²SCAN's do, so it probably exaggerates differences between layers. The slab's free faces can set its gap. The melt's height is fixed by an assumed volume for each oxide, which the added thickness mostly repeats.", "note": "This is one small glass. Its step scatters from glass to glass by 0.6 to 1.2 V, depending on the layer, so only the mean of many is a prediction. A state's shares are as the DFT code divides it among the atoms, and another division would give other shares.", "zero_of_the_shifts": "The blank only adds HfO₂ to HfO₂, which should shift nothing, yet its vacuum step lies 0.26 ± 0.05 V from that of the stack with no layer, for an unknown cause. So the zero of these shifts is unsure by about that much, and those from the blank were mostly more negative than the measured ones.", "threshold_shift_of_all_cells_V": {"mean": -0.289, "standard_error": 0.069, "cells": 127, "mean_from_the_stack_with_no_layer": -0.021}, "r2SCAN": {"vacuum_step_hafnia_less_silica_eV": -0.791, "slab_gap_eV": 4.4, "highest_filled_state_shares": {"O": 0.95, "Si": 0.0, "Hf": 0.05, "Y": 0.0, "B": 0.0}, "lowest_empty_state_shares": {"O": 0.41, "Si": 0.0, "Hf": 0.56, "Y": 0.02, "B": 0.0}, "threshold_shift_V": -0.702, "largest_force_left_eV_per_angstrom": 0.132, "dopants": {"B": {"effective_coordination_number": 2.94, "oxygen_bond_angstrom": 1.372, "share_of_its_oxygens_on_Si": 0.0, "share_of_its_oxygens_on_Hf": 0.83}, "Y": {"effective_coordination_number": 5.12, "oxygen_bond_angstrom": 2.258, "share_of_its_oxygens_on_Si": 0.54, "share_of_its_oxygens_on_Hf": 0.46}}, "Si_O_Si_bridges": 40, "oxygens_on_one_Si": 16, "O_O_bonds": 0}, "HSE06_on_that_structure": {"vacuum_step_hafnia_less_silica_eV": -0.85, "slab_gap_eV": 5.433}, "structure_from_the_learned_potentials": {"cell_angstrom": [10.5, 10.5, 29.0], "elements": "O Si Si O O Si Si O O Si O O Si O O O O O Si O O O O O O O O O Si O O Si O O O Si Si O O O Si O O O Si O O Si O O Si Si Si O Si O O O O Si O O Si Si Si O Si Si O O O O Hf Hf O Hf Hf O O O Hf Hf O O O O O O O O O O Hf O O O Hf Hf Hf O O O O O O Hf O Hf O O O O O O O O O Hf Hf Hf O O O Hf O O O Hf O O Hf Hf Hf O O Hf O O Hf O O Hf O Hf O O O O Y Y O O O Y O B O O O Y Y B Y O", "tags": "10001011111010010011000010101010111011110000100001011100011010100010011012111211221212221212222112122111222112121122222121111112121121222211112211111111111111111111", "positions_angstrom": [[10.138, 10.428, 9.982], [2.773, 7.508, 6.026], [5.548, 6.995, 6.83], [3.584, 1.217, 7.771], [1.496, 2.048, 9.473], [3.217, 6.475, 8.536], [9.566, 5.526, 10.48], [3.237, 2.745, 12.743], [4.136, 0.228, 12.913], [7.925, 3.833, 16.324], [8.327, 2.399, 9.4], [2.497, 7.604, 7.625], [3.09, 1.215, 12.164], [8.548, 8.969, 5.868], [0.393, 4.509, 6.605], [8.268, 6.474, 10.573], [6.854, 7.806, 7.342], [10.115, 5.268, 8.968], [3.057, 1.894, 9.255], [5.784, 2.1, 18.9], [9.142, 8.653, 8.438], [6.147, 5.694, 6.068], [2.276, 0.732, 5.639], [8.913, 0.657, 7.405], [0.708, 3.417, 12.65], [10.33, 0.14, 5.261], [1.591, 0.668, 12.377], [8.212, 4.478, 7.312], [7.571, 7.395, 11.744], [4.796, 1.503, 5.489], [9.046, 4.069, 11.073], [2.027, 4.667, 6.558], [2.894, 6.634, 10.13], [8.482, 8.76, 11.597], [3.601, 1.007, 10.595], [0.05, 9.358, 8.859], [5.381, 3.386, 9.393], [5.509, 5.391, 13.308], [8.952, 0.776, 11.974], [2.17, 8.056, 12.05], [6.69, 4.342, 6.769], [7.545, 0.778, 5.145], [4.416, 7.71, 5.874], [2.776, 3.269, 6.149], [8.773, 10.163, 10.884], [5.593, 3.934, 7.911], [2.401, 5.958, 5.59], [9.656, 5.201, 7.42], [9.346, 6.672, 6.809], [5.839, 1.886, 9.7], [8.824, 0.057, 5.873], [2.095, 3.796, 13.281], [1.491, 7.313, 10.819], [0.902, 8.266, 9.68], [1.202, 10.078, 5.966], [2.55, 5.073, 8.046], [4.798, 6.534, 8.19], [0.365, 6.197, 11.214], [3.78, 3.353, 9.591], [6.364, 1.635, 5.902], [6.44, 4.3, 10.254], [6.475, 1.238, 7.484], [7.622, 3.252, 10.729], [3.366, 1.736, 6.256], [7.773, 1.135, 8.467], [0.888, 9.844, 7.556], [6.757, 5.85, 14.186], [8.456, 7.984, 7.134], [6.737, 3.186, 5.657], [2.558, 5.355, 13.061], [7.567, 10.484, 9.749], [1.851, 8.677, 5.373], [4.707, 3.462, 19.743], [4.635, 2.247, 23.429], [7.738, 4.88, 17.58], [9.841, 5.672, 18.13], [1.302, 8.603, 19.73], [2.884, 1.099, 23.854], [3.334, 9.777, 15.695], [0.853, 6.856, 18.787], [2.881, 10.165, 22.326], [6.387, 10.163, 22.324], [3.591, 7.562, 14.229], [4.634, 3.5, 21.848], [0.177, 6.342, 16.145], [6.386, 8.79, 23.794], [9.884, 8.789, 23.806], [8.145, 8.752, 21.843], [1.356, 9.612, 18.04], [2.882, 6.351, 23.855], [6.404, 9.987, 20.271], [4.634, 0.776, 22.039], [9.882, 4.909, 22.33], [8.134, 6.028, 22.035], [6.385, 1.098, 23.853], [9.744, 8.603, 16.248], [7.997, 8.854, 19.7], [4.634, 7.498, 23.426], [2.05, 6.242, 14.89], [1.126, 8.752, 21.843], [8.136, 3.502, 21.846], [9.911, 9.53, 20.03], [1.912, 4.002, 14.965], [3.015, 2.29, 19.598], [1.133, 0.779, 22.037], [2.881, 4.911, 22.333], [4.633, 6.025, 22.04], [1.254, 3.37, 19.69], [6.279, 4.758, 20.218], [6.386, 3.54, 23.801], [2.791, 4.741, 20.176], [8.136, 0.779, 22.034], [2.893, 9.935, 20.192], [0.874, 7.899, 14.621], [1.133, 3.5, 21.85], [2.88, 8.791, 23.794], [6.384, 6.35, 23.853], [8.136, 2.246, 23.428], [6.384, 4.912, 22.33], [6.442, 6.021, 18.697], [4.635, 8.75, 21.843], [4.772, 10.047, 18.233], [5.146, 7.466, 17.893], [6.298, 0.869, 17.495], [6.397, 7.501, 20.057], [4.628, 4.888, 18.27], [1.479, 4.434, 17.865], [8.136, 7.498, 23.426], [4.371, 1.335, 16.425], [9.88, 3.538, 23.804], [0.816, 2.941, 16.397], [4.75, 8.012, 15.977], [1.131, 7.499, 23.427], [3.085, 6.636, 16.518], [9.881, 6.346, 23.855], [9.884, 10.16, 22.328], [9.884, 1.095, 23.855], [1.132, 6.026, 22.039], [4.772, 8.738, 19.719], [7.89, 10.189, 18.06], [5.657, 9.948, 15.764], [2.864, 5.959, 18.444], [2.884, 3.54, 23.805], [1.133, 2.245, 23.432], [8.471, 7.04, 18.714], [7.378, 2.333, 16.522], [9.583, 3.827, 16.466], [7.031, 2.426, 11.955], [4.254, 6.694, 12.241], [10.026, 10.446, 17.283], [7.492, 4.607, 14.97], [3.122, 7.468, 19.701], [0.605, 1.146, 15.751], [2.214, 9.475, 13.76], [10.082, 4.587, 19.818], [10.495, 7.667, 15.716], [7.824, 6.642, 13.184], [6.029, 7.81, 11.556], [0.723, 1.966, 18.262], [0.096, 2.025, 11.172], [2.897, 0.632, 18.216], [4.427, 0.107, 15.85], [5.94, 0.699, 11.437], [6.225, 6.922, 15.318]]}, "structure_after_r2SCAN": {"cell_angstrom": [10.5, 10.5, 29.0], "elements": "O Si Si O O Si Si O O Si O O Si O O O O O Si O O O O O O O O O Si O O Si O O O Si Si O O O Si O O O Si O O Si O O Si Si Si O Si O O O O Si O O Si Si Si O Si Si O O O O Hf Hf O Hf Hf O O O Hf Hf O O O O O O O O O O Hf O O O Hf Hf Hf O O O O O O Hf O Hf O O O O O O O O O Hf Hf Hf O O O Hf O O O Hf O O Hf Hf Hf O O Hf O O Hf O O Hf O Hf O O O O Y Y O O O Y O B O O O Y Y B Y O", "tags": "10001011111010010011000010101010111011110000100001011100011010100010011012111211221212221212222112122111222112121122222121111112121121222211112211111111111111111111", "positions_angstrom": [[10.174, 10.491, 9.939], [2.773, 7.508, 6.026], [5.548, 6.995, 6.83], [3.584, 1.217, 7.771], [1.481, 2.113, 9.404], [3.217, 6.475, 8.536], [9.63, 5.561, 10.481], [3.455, 2.728, 12.438], [4.221, 0.251, 12.792], [8.344, 3.602, 15.856], [8.347, 2.409, 9.402], [2.497, 7.604, 7.625], [3.175, 1.179, 11.968], [8.548, 8.969, 5.868], [0.393, 4.509, 6.605], [8.318, 6.492, 10.531], [6.854, 7.806, 7.342], [10.115, 5.268, 8.968], [3.041, 1.894, 9.208], [6.092, 1.634, 18.449], [9.142, 8.653, 8.438], [6.147, 5.694, 6.068], [2.276, 0.732, 5.639], [8.913, 0.657, 7.405], [0.947, 3.511, 12.374], [10.33, 0.14, 5.261], [1.655, 0.731, 12.266], [8.212, 4.478, 7.312], [7.78, 7.479, 11.727], [4.796, 1.503, 5.489], [9.104, 4.104, 11.057], [2.027, 4.667, 6.558], [2.928, 6.671, 10.117], [8.806, 8.743, 11.521], [3.573, 0.894, 10.415], [0.05, 9.358, 8.859], [5.408, 3.372, 9.401], [5.759, 5.53, 13.096], [8.786, 0.808, 11.886], [2.262, 8.146, 12.015], [6.69, 4.342, 6.769], [7.545, 0.778, 5.145], [4.416, 7.71, 5.874], [2.776, 3.269, 6.149], [8.81, 10.165, 10.803], [5.593, 3.934, 7.911], [2.401, 5.958, 5.59], [9.656, 5.201, 7.42], [9.346, 6.672, 6.809], [5.918, 1.908, 9.817], [8.824, 0.057, 5.873], [2.375, 3.834, 12.954], [1.55, 7.368, 10.831], [0.913, 8.289, 9.684], [1.202, 10.078, 5.966], [2.55, 5.073, 8.046], [4.798, 6.534, 8.19], [0.422, 6.242, 11.214], [3.807, 3.322, 9.569], [6.364, 1.635, 5.902], [6.469, 4.352, 10.195], [6.475, 1.238, 7.484], [7.654, 3.336, 10.714], [3.366, 1.736, 6.256], [7.773, 1.135, 8.467], [0.888, 9.844, 7.556], [7.002, 5.839, 14.043], [8.456, 7.984, 7.134], [6.737, 3.186, 5.657], [2.846, 5.383, 12.741], [7.591, 10.452, 9.696], [1.851, 8.677, 5.373], [5.136, 3.115, 19.275], [5.102, 1.971, 22.965], [8.275, 4.547, 17.201], [10.298, 5.467, 17.778], [1.763, 8.362, 19.288], [3.351, 0.822, 23.389], [3.672, 9.744, 15.451], [1.305, 6.629, 18.397], [3.349, 9.888, 21.862], [6.854, 9.887, 21.86], [3.866, 7.565, 14.061], [5.101, 3.224, 21.384], [0.43, 6.166, 15.805], [6.854, 8.514, 23.33], [10.352, 8.513, 23.342], [8.612, 8.476, 21.379], [1.824, 9.383, 17.596], [3.349, 6.075, 23.391], [6.803, 9.677, 19.794], [5.102, 0.499, 21.574], [10.349, 4.633, 21.866], [8.601, 5.752, 21.571], [6.852, 0.822, 23.388], [10.007, 8.433, 16.077], [8.427, 8.592, 19.24], [5.101, 7.221, 22.962], [2.321, 6.221, 14.585], [1.593, 8.475, 21.379], [8.604, 3.226, 21.382], [10.357, 9.307, 19.533], [2.272, 3.952, 14.631], [3.412, 2.016, 19.078], [1.6, 0.502, 21.573], [3.348, 4.634, 21.869], [5.1, 5.749, 21.576], [1.686, 3.125, 19.233], [6.721, 4.444, 19.729], [6.853, 3.263, 23.336], [3.272, 4.44, 19.73], [8.603, 0.502, 21.57], [3.41, 9.68, 19.699], [1.1, 7.841, 14.417], [1.6, 3.224, 21.386], [3.347, 8.514, 23.33], [6.851, 6.074, 23.389], [8.603, 1.969, 22.964], [6.851, 4.635, 21.866], [6.866, 5.686, 18.227], [5.102, 8.474, 21.379], [5.236, 9.474, 17.547], [5.27, 6.961, 17.671], [6.752, 0.608, 16.95], [6.854, 7.2, 19.556], [5.068, 4.476, 17.779], [1.883, 4.198, 17.432], [8.603, 7.221, 22.962], [4.828, 1.218, 16.012], [10.347, 3.261, 23.34], [1.243, 2.718, 15.954], [4.988, 7.943, 15.83], [1.598, 7.222, 22.963], [3.313, 6.566, 16.227], [10.348, 6.07, 23.391], [10.352, 9.883, 21.864], [10.351, 0.818, 23.391], [1.599, 5.75, 21.575], [5.195, 8.393, 19.296], [8.304, 9.983, 17.641], [6.007, 9.846, 15.146], [3.405, 5.727, 18.08], [3.351, 3.264, 23.341], [1.6, 1.968, 22.968], [8.901, 6.778, 18.294], [7.763, 2.106, 16.055], [9.982, 3.456, 15.772], [7.093, 2.653, 12.039], [4.483, 6.871, 12.072], [10.46, 10.296, 17.035], [7.736, 4.497, 14.649], [3.5, 7.176, 19.445], [1.206, 0.85, 15.319], [2.241, 9.632, 13.759], [10.547, 4.36, 19.462], [10.732, 7.52, 15.478], [8.081, 6.726, 13.147], [6.281, 8.033, 11.576], [1.048, 1.754, 17.815], [0.11, 2.072, 11.086], [3.42, 0.339, 17.723], [4.815, 0.024, 15.361], [6.205, 0.823, 11.648], [6.507, 6.778, 15.307]]}, "run_times": ["melt and quench of 2 cells with the learned potential PET-MAD, 64 runs (164 atoms): 1,966 to 5,581 s each on 4 vCPUs (AMD EPYC, Intel Xeon).", "r²SCAN relaxation, 127 runs (164 atoms): 121 to 955 s each on 16 vCPUs (AMD EPYC, Intel Xeon).", "HSE06 single point, 4 runs (164 atoms): 541 to 671 s each on 16 vCPUs (AMD EPYC)."]}